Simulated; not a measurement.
{"formula": "HfSiO4", "space_group": "I4_1/amd", "property": "a dopant's or impurity's charge states, levels and formation energy", "of": {"defect": "interstitial Zn"}, "series": ["Guests between the atoms in HfSiO4 (I4_1/amd)", "Zn between the atoms in different crystals"], "results": {"r²SCAN": {"method": {"name": "r²SCAN supercell at one k-point, searched from several starting structures in PBEsol, corrected for its size, and set against HSE06's band edges, with the energies of the states that are stable or nearly so from a larger supercell of 252 atoms", "program": "VASP 6.6.1 for the supercells and the alignment of the band edges, and our DFT code for the host's permittivities, gap in HSE06 and competing phases, with our own scripts for the search, the relaxations and the size correction", "known_error": "As it's run here, against 10 measured levels of interstitials (all in Si or Ge), this method was 0.08 eV off on average, or 7% of the gap (18% at worst), where guessing mid-gap is 27% off. Any that it didn't find in the gap (2) count as at its edge. That passed our mark. The tests of the method as it's run here weren't blind: the calculation, and our rules for which values count, were refined after results on those cases had been seen, though nothing was fitted to them. Formation energies were checked only for 8 interstitial 3d metals in Si, and were 0.43 eV (16%) from measured ones on average, and mostly too low.", "formation_energies": "They are VASP's, all lowered by 0.11 eV, which is our DFT code's difference from it on single points at a charge of +2, each with its own elements. That is because VASP's PAW files here are lighter. At a charge of −4 the shifted energy still lies about 0.20 eV below our DFT code's."}, "values": {"host_band_gap_in_HSE06_eV": 7.25, "stable_charges": [2, 0, -2], "further_charges_may_be_stable": true, "transition_levels": [{"charges": "+2/0", "above_valence_band_eV": 5.1, "below_conduction_band_eV": 2.15}, {"charges": "0/-2", "above_valence_band_eV": 5.96, "below_conduction_band_eV": 1.28}], "formation_energy_with_fermi_level_at_valence_band_top_eV": {"+2": -3.98, "+1": 1.48, "0": 6.22, "-1": 12.63, "-2": 18.14}, "formation_energy_with_fermi_level_in_mid_gap_eV": 3.27, "growth_for_these_energies": {"favours_the_defect": "most", "chemical_potentials_from_elements_at_0_K_eV": {"Zn": 0.0}, "in_equilibrium_with": ["elemental Zn"]}, "capture_of_a_carrier": {"charge_before": 0, "captures": "hole", "zero_phonon_line_eV": 4.74, "relaxation_energy_eV": 2.06, "mean_phonon_energy_meV": null, "huang_rhys_factor": null, "classical_barrier_to_nonradiative_capture_eV": null, "emission_peak_if_radiative_eV": 2.68, "emission_width_at_300_K_eV": null}}, "bader_charges": {"method": "Bader's partition of r²SCAN's density in our DFT code, on VASP's structures and spins, in units of e. They are usually much smaller than formal charges.", "by_the_cell's_charge": {"+2": {"guest": 1.3, "nearest_neighbours": [{"element": "O", "count": 6, "mean_charge": -1.52, "in_the_perfect_crystal": -1.53}]}, "0": {"guest": 1.29, "nearest_neighbours": [{"element": "O", "count": 4, "mean_charge": -1.45, "in_the_perfect_crystal": -1.53}]}, "−2": {"guest": 0.39, "nearest_neighbours": [{"element": "O", "count": 3, "mean_charge": -1.45, "in_the_perfect_crystal": -1.53}]}, "−4": {"guest": 0.5, "nearest_neighbours": [{"element": "O", "count": 3, "mean_charge": -1.46, "in_the_perfect_crystal": -1.53}]}}}, "second_code": {"method": "Our DFT code repeated the stable states in r²SCAN as single points on VASP's structures and spins, with its own PAW files and its own energies of the elements. It then searched each for a lower electronic state, with the spin free and the atoms held. The structures, the band edges, any change in a larger supercell and any hydrogen-like estimate are taken from the first calculation, so those aren't checked.", "levels_above_valence_band": {"(+2/0)": {"VASP_eV": 5.1, "dft_eV": 5.17, "difference_as_percent_of_the_gap": 1.0}, "(0/−2)": {"VASP_eV": 5.96, "dft_eV": 5.97, "difference_as_percent_of_the_gap": 0.1}}, "formation_energy_from_the_elements_in_mid_gap": {"VASP_eV": 3.37, "dft_eV": 3.27, "difference_as_percent": -3.1}, "search_by_charge": {"+2": "It found no state more than 0.05 eV lower.", "0": "It found no state more than 0.05 eV lower.", "−2": "It found no state more than 0.05 eV lower.", "−4": "It found no state more than 0.05 eV lower."}}, "g0w0": {"method": "Our DFT code ran G₀W₀ from r²SCAN, without spin–orbit coupling, on the host's own cell, with a k-mesh of 3×3×3, and on the defect's closed shells, with the supercell's 96 sites and one k-point. A closed shell's quasiparticle gives the level with the atoms held, and our own code corrects that for the cell's size, taking its charge as a point. VASP's energy of the relaxation that follows is added where an electron leaves, and subtracted where one arrives. A level that takes several electrons at once is the mean of its steps. These levels weren't converged in the cell's size or checked against measurements, and a d or f level can depend strongly on the functional from which G₀W₀ starts.", "host's_gap_eV": 8.12, "levels": {"(+2/0)": {"r²SCAN's_level_as_percent_of_HSE06's_gap": 70, "doubt": "Our DFT code warned of this quasiparticle, or it mixes several of r²SCAN's orbitals.", "G₀W₀'s_level_above_its_valence_band_eV": 5.61, "as_percent_of_its_gap": 69, "steps": [{"from_charge": 2, "to_charge": 1, "G₀W₀'s_level_with_the_atoms_held_eV": 7.23, "r²SCAN's_relaxation_energy_eV": 0.95, "change_in_a_larger_supercell_eV": -0.07}, {"from_charge": 0, "to_charge": 1, "G₀W₀'s_level_with_the_atoms_held_eV": 2.86, "r²SCAN's_relaxation_energy_eV": 2.06, "change_in_a_larger_supercell_eV": 0.09}]}, "(0/−2)": {"r²SCAN's_level_as_percent_of_HSE06's_gap": 82, "G₀W₀'s_level_above_its_valence_band_eV": 6.6, "as_percent_of_its_gap": 81, "steps": [{"from_charge": 0, "to_charge": -1, "G₀W₀'s_level_with_the_atoms_held_eV": 7.94, "r²SCAN's_relaxation_energy_eV": 0.66, "change_in_a_larger_supercell_eV": 0.01}, {"from_charge": -2, "to_charge": -1, "G₀W₀'s_level_with_the_atoms_held_eV": 4.33, "r²SCAN's_relaxation_energy_eV": 1.54, "change_in_a_larger_supercell_eV": 0.04}]}}}}, "HSE06": {"method": {"name": "HSE06 supercell at one k-point, with the atoms relaxed from where r²SCAN left them after a search in PBEsol, and also from where the other hybrid did, and corrected for its size, with r²SCAN's changes of energy in a larger supercell of 252 atoms", "program": "Our DFT code, after the semilocal runs in VASP 6.6.1, with our own scripts for the search, the relaxations and the size correction", "known_error": "As it's run here, against 9 measured levels of interstitials (all in Si or Ge), this method was 0.13 eV off on average, or 12% of the gap (28% at worst), where guessing mid-gap is 26% off. Any that it didn't find in the gap (2) count as at its edge. That missed our pass mark, since it lacked over a fifth of the levels. It gave no value for 1 more. The tests of the method as it's run here weren't blind: the calculation, and our rules for which values count, were refined after results on those cases had been seen, though nothing was fitted to them."}, "values": {"host_band_gap_eV": 7.25, "stable_charges": null, "transition_levels": [{"charges": "+2/0", "above_valence_band_eV": 5.16, "below_conduction_band_eV": 2.09}, {"charges": "0/-2", "above_valence_band_eV": 6.05, "below_conduction_band_eV": 1.19}, {"charges": "-2/-4", "above_valence_band_eV": null, "below_conduction_band_eV": null}]}}, "DD-RSH-CAM": {"method": {"name": "DD-RSH-CAM supercell at one k-point, with the atoms relaxed from where r²SCAN left them after a search in PBEsol, and also from where the other hybrid did, and corrected for its size, with r²SCAN's changes of energy in a larger supercell of 252 atoms", "program": "Our DFT code, after the semilocal runs in VASP 6.6.1, with our own scripts for the search, the relaxations and the size correction", "known_error": "As it's run here, against 9 measured levels of interstitials (all in Si or Ge), this method was 0.23 eV off on average, or 20% of the gap (54% at worst), and mostly too high, where guessing mid-gap is 26% off. Any that it didn't find in the gap (2) count as at its edge. That missed our pass mark, since it lacked over a fifth of the levels. It gave no value for 1 more. The tests of the method as it's run here weren't blind: the calculation, and our rules for which values count, were refined after results on those cases had been seen, though nothing was fitted to them."}, "values": {"host_band_gap_eV": 8.89, "stable_charges": null, "transition_levels": [{"charges": "+2/0", "above_valence_band_eV": 6.36, "below_conduction_band_eV": 2.53}, {"charges": "0/-2", "above_valence_band_eV": 7.34, "below_conduction_band_eV": 1.55}, {"charges": "-2/-4", "above_valence_band_eV": null, "below_conduction_band_eV": null}]}}}, "agreement": "This defect has no settled list of stable charges in HSE06 or DD-RSH-CAM, so the functionals aren't compared on those, or on whether it has donor or acceptor levels. Of the levels that can be compared, (+2/0) differs most: r²SCAN, HSE06 and DD-RSH-CAM put it 70%, 71% and 72% of the way up their gaps, and differ by 2% of the gap. Levels that aren't settled in HSE06 and DD-RSH-CAM are left out of this comparison, and may differ more. These results aren't independent: the hybrids start from r²SCAN's structures and spins, or from each other's, and try no other charge, and r²SCAN takes HSE06's band edges.", "formation_energy_from_the_elements_in_mid_gap": {"about": "The guest comes from its element at 0 K, and any atom that it replaces returns to its own, so no compound limits their chemical potentials. The Fermi level is in the middle of HSE06's gap, and each method has its own lowest charge there. The elements have r²SCAN's structures and magnetic orders in each method, but for weak moments and moves worth under 0.05 eV, and any change that r²SCAN found in a larger supercell is added in each. Unless it's noted otherwise, the r²SCAN and rev-vdW-DF2 values are VASP's, shifted by our DFT code's difference from it on single points in r²SCAN. The HSE06 value comes from the same code and supercells as its levels, with no dispersion forces. The rev-vdW-DF2 value comes from single points in VASP on r²SCAN's structures and spins, at each charge within 0.5 eV of the lowest in r²SCAN. HSE06's and rev-vdW-DF2's formation energies haven't been checked against measurements.", "r²SCAN": {"program": "VASP, shifted towards our DFT code", "charge": 2, "energy_eV": 3.27}, "HSE06": {"program": "our DFT code", "charge": 2, "energy_eV": 3.33, "by_charge_with_fermi_level_at_valence_band_top_eV": {"+2": -3.91, "0": 6.4, "−2": 18.51}}, "rev-vdW-DF2": {"program": "VASP, shifted towards our DFT code", "charge": 2, "energy_eV": 3.54}, "agreement": {"on_the_sign": "they agree", "spread_eV": 0.27, "spread_as_percent_of_the_mean_size": 8}}, "explaining_quantities": {"about": "These are for the first supercell, and the charges that came out stable, except those whose energy is only an estimate. Each functional relaxes from the last one's structure, and stops once it's predicted to gain under 8 meV more (16 in r²SCAN, after its first step), so distances may be a few hundredths of an Å off its own minimum, or still the last one's. One k-point can split bonds that should be equal, by as much as 6% for a soft centre in a narrow gap, and so a splitting of that size doesn't show a real distortion. A guest's move off its site may be false too. Orbitals are Kohn–Sham ones at the supercell's one k-point, which misses the band edges, and count from that functional's own valence-band top with no correction for the cell's charge, so they aren't transition levels. The nearest atoms needn't all be bonded.", "host_band_edges_on_r²SCAN's_structure_with_the_mean_potentials_aligned": {"r²SCAN": {"valence_band_top_eV": 0.0, "conduction_band_bottom_eV": 5.95}, "HSE06": {"valence_band_top_eV": -0.82, "conduction_band_bottom_eV": 6.43}}, "host_static_permittivity_in_r²SCAN_principal_values": [11.6, 11.6, 11.6], "r²SCAN": {"moments_and_shares": "within VASP's atomic spheres", "by_charge": {"+2": {"nearest_atoms_Å": {"O": [1.91, 1.91, 2.07, 2.07, 2.23, 2.24]}, "largest_move_of_a_host_atom_Å": 0.22, "the_cell's_moment_μB": 0, "highest_filled_orbital": {"eV": -0.1, "percent_on_the_guest": 2}, "lowest_empty_orbital": {"eV": 5.64, "percent_on_the_guest": 4}}, "0": {"nearest_atoms_Å": {"O": [1.83, 1.89, 1.98, 2.02]}, "largest_move_of_a_host_atom_Å": 1.15, "the_cell's_moment_μB": 0, "highest_filled_orbital": {"eV": 2.64, "percent_on_the_guest": 1}, "lowest_empty_orbital": {"eV": 5.78, "percent_on_the_guest": 1}}, "-2": {"nearest_atoms_Å": {"O": [1.88, 2.01, 2.23], "Si": [2.52]}, "largest_move_of_a_host_atom_Å": 1.17, "the_cell's_moment_μB": 0, "highest_filled_orbital": {"eV": 3.26, "percent_on_the_guest": 26}, "lowest_empty_orbital": {"eV": 5.79, "percent_on_the_guest": 7}}, "-4": {"is_settled": false, "nearest_atoms_Å": {"O": [1.88, 1.95, 2.19], "Si": [2.43]}, "largest_move_of_a_host_atom_Å": 1.35, "the_cell's_moment_μB": 0, "highest_filled_orbital": {"eV": 4.12, "percent_on_the_guest": 9}, "lowest_empty_orbital": {"eV": 5.87, "percent_on_the_guest": 0}}}}, "HSE06": {"moments_and_shares": "Hirshfeld's and Voronoi's, in our DFT code", "by_charge": {"+2": {"is_settled": false, "nearest_atoms_Å": {"O": [1.9, 1.9, 2.06, 2.07, 2.23, 2.24]}, "largest_move_of_a_host_atom_Å": 0.21, "the_cell's_moment_μB": 0, "highest_filled_orbital": {"eV": -0.1, "percent_on_the_guest": 0}, "lowest_empty_orbital": {"eV": 6.87, "percent_on_the_guest": 5}}, "0": {"is_settled": false, "nearest_atoms_Å": {"O": [1.82, 1.88, 1.97, 2.01]}, "largest_move_of_a_host_atom_Å": 1.15, "the_cell's_moment_μB": 0, "highest_filled_orbital": {"eV": 2.98, "percent_on_the_guest": 0}, "lowest_empty_orbital": {"eV": 7.06, "percent_on_the_guest": 1}}, "-2": {"is_settled": false, "nearest_atoms_Å": {"O": [1.88, 2.02, 2.26], "Hf": [2.7]}, "largest_move_of_a_host_atom_Å": 1.19, "the_cell's_moment_μB": 0, "highest_filled_orbital": {"eV": 3.95, "percent_on_the_guest": 29}, "lowest_empty_orbital": {"eV": 7.12, "percent_on_the_guest": 6}}, "-4": {"is_settled": false, "nearest_atoms_Å": {"O": [1.87, 1.94, 2.19], "Si": [2.46]}, "largest_move_of_a_host_atom_Å": 1.36, "the_cell's_moment_μB": 0, "highest_filled_orbital": {"eV": 4.68, "percent_on_the_guest": 9}, "lowest_empty_orbital": {"eV": 7.16, "percent_on_the_guest": 1}}}}, "DD-RSH-CAM": {"moments_and_shares": "Hirshfeld's and Voronoi's, in our DFT code", "by_charge": {"+2": {"is_settled": false, "nearest_atoms_Å": {"O": [1.89, 1.89, 2.05, 2.06, 2.22, 2.23]}, "largest_move_of_a_host_atom_Å": 0.22, "the_cell's_moment_μB": 0, "highest_filled_orbital": {"eV": -0.09, "percent_on_the_guest": 0}, "lowest_empty_orbital": {"eV": 8.57, "percent_on_the_guest": 4}}, "0": {"is_settled": false, "nearest_atoms_Å": {"O": [1.82, 1.88, 1.96, 2.0]}, "largest_move_of_a_host_atom_Å": 1.15, "the_cell's_moment_μB": 0, "highest_filled_orbital": {"eV": 3.46, "percent_on_the_guest": 0}, "lowest_empty_orbital": {"eV": 8.71, "percent_on_the_guest": 1}}, "-2": {"is_settled": false, "nearest_atoms_Å": {"O": [1.88, 2.0, 2.22], "Hf": [2.73]}, "largest_move_of_a_host_atom_Å": 1.19, "the_cell's_moment_μB": 0, "highest_filled_orbital": {"eV": 4.72, "percent_on_the_guest": 31}, "lowest_empty_orbital": {"eV": 8.77, "percent_on_the_guest": 6}}, "-4": {"is_settled": false, "nearest_atoms_Å": {"O": [1.87, 1.93, 2.16], "Si": [2.48]}, "largest_move_of_a_host_atom_Å": 1.37, "the_cell's_moment_μB": 0, "highest_filled_orbital": {"eV": 5.25, "percent_on_the_guest": 10}, "lowest_empty_orbital": {"eV": 8.79, "percent_on_the_guest": 1}}}}}, "structure": {"host": {"relaxed_in": "r²SCAN", "relaxed_by": "our DFT code", "origin_choice": 2, "cell": {"a": 6.581, "c": 5.971}, "sites": [["Hf", "4a", 0, 0.75, 0.125], ["Si", "4b", 0, 0.25, 0.375], ["O", "16h", 0, 0.0654, 0.1948]], "starting_structure": "a measured one from the Crystallography Open Database"}, "defect_in_r²SCAN": {"supercell_vectors_Å": [[6.581, -6.581, 5.971], [6.581, 6.581, 5.971], [-6.581, -6.581, 5.971]], "the_16_nearest_atoms_from_the_guest_by_charge_Å": {"+2": [["O", -1.85, 0.33, -0.29], ["O", 1.85, 0.33, 0.31], ["O", 0.4, -1.68, -1.13], ["O", -0.41, -1.68, 1.15], ["O", 0.41, 1.45, -1.65], ["O", -0.41, 1.45, 1.66], ["Si", 1.78, 1.63, -0.76], ["Si", -1.78, 1.63, 0.77], ["Hf", -1.8, -1.91, -0.8], ["Hf", 1.8, -1.91, 0.82], ["O", -1.67, -0.56, -2.61], ["O", 1.67, -0.56, 2.63], ["Hf", -1.7, 1.56, -2.26], ["Hf", 1.7, 1.56, 2.28], ["Si", 1.64, -1.75, -2.23], ["O", -1.73, 2.77, -0.35]], "0": [["O", -0.03, -1.32, -1.27], ["O", 1.51, -0.01, 1.14], ["O", -1.93, 0.0, 0.47], ["O", 0.11, 1.97, -0.42], ["Si", 2.38, -1.34, 0.45], ["Si", -2.02, -1.28, 1.51], ["O", -0.72, 2.04, 1.88], ["O", -2.0, 0.83, -1.89], ["Hf", -2.02, -1.31, -1.62], ["Si", 1.37, 2.08, -1.5], ["O", -0.77, -1.23, 2.56], ["Hf", -2.06, 2.14, 0.0], ["Hf", 1.4, 2.13, 1.57], ["O", 1.35, 0.85, -2.54], ["O", 1.35, -2.43, 1.16], ["O", 2.54, -1.25, -1.16]], "-2": [["O", 1.55, -0.16, -1.06], ["O", 0.35, 1.42, 1.39], ["O", 0.27, -2.13, 0.59], ["Si", -1.92, 1.04, -1.26], ["O", -0.68, 1.12, -2.39], ["Hf", -1.89, 1.19, 1.6], ["Hf", -1.89, -2.0, 0.13], ["O", -2.74, -0.04, -0.33], ["Si", 1.63, 2.22, 0.62], ["O", -0.62, -2.12, -1.76], ["O", -1.87, -0.88, 2.06], ["Hf", 1.51, -2.13, -1.41], ["O", 1.47, 2.4, -0.99], ["O", -1.87, 2.36, -0.25], ["Si", 1.5, -2.15, 1.66], ["O", 1.46, -0.92, 2.73]], "-4, not settled": [["O", 0.19, 1.49, 1.14], ["O", -1.37, 0.44, -1.31], ["O", 2.11, 0.26, -0.52], ["Si", -0.74, -1.88, 1.35], ["Hf", 1.68, -1.94, 0.13], ["Hf", -1.14, -1.92, -1.55], ["Si", -2.16, 1.72, -0.56], ["O", -1.18, -0.62, 2.52], ["O", -2.23, -1.76, 0.35], ["O", 0.96, -1.93, -2.02], ["O", 2.29, -0.58, 1.85], ["Hf", 2.17, 1.48, 1.46], ["O", -2.36, 1.55, 1.06], ["Si", 2.2, 1.49, -1.58], ["O", -0.21, -3.09, 0.07], ["O", 0.98, 1.51, -2.67]]}}}, "notes": {"on all the methods": ["Charges from +2 to −4 were calculated, in a supercell of 96 atoms whose images lie 11.1 Å apart. There, at one mean-value k-point, away from Γ, VASP relaxed 121 defect structures with PBEsol, and then, with r²SCAN, the best at each charge that the defect held. A relaxation stops, often at its first step in the second functional, once it is predicted to gain under 4 meV more in the first or 8 meV in the second (16 after its first step), and that gain is counted. One that runs out of steps may have up to 50 meV left. The size correction (after Kumagai and Oba) uses a static permittivity of 11.6. Of the structures in PBEsol, 68 began from random places, at charges of +2, +1, 0, −1, −2, −3 and −4. Where PBEsol left other forms near the best there, the lowest few were relaxed in r²SCAN too. Last, nine in PBEsol began from the best structure of a nearby charge. That stage, with its finds carried to nearby charges, lowered the first supercell's own state by 0.46 eV at 0, 0.16 eV at −1, 0.94 eV at −2, 0.66 eV at −3 and 0.82 eV at −4. Since the first supercell's size can decide between close structures, one more of them, at a charge of +2, was relaxed in r²SCAN in a larger one too. No clearly lower state came of that.", "Only its likeliest places and some random ones were calculated, so a lower one may have been missed.", "A guest that takes a host atom's site, and leaves that atom between the others, can count as this defect too, but the search often misses such forms. The values aren't compared with those of the two as separate defects, which may cost less.", "Only the nearest neighbours are listed, so longer bonds may be left out.", "Every value leaves out spin–orbit coupling, which in r²SCAN hardly changes the host's gap.", "The host was relaxed with its symmetry kept. On a coarser k-mesh that both codes took, VASP's gap with the supercell's PAW files differs from our DFT code's in HSE06 by −0.108 eV (−1.5%), and in DD-RSH-CAM by −0.195 eV (−2.2%). The conduction-band bottom is set by our DFT code's gap, so depths below it from VASP's cells would change by as much against VASP's own.", "DD-RSH-CAM's share of exact exchange comes from the electronic permittivity in r²SCAN, and wasn't made self-consistent. Fitted to the screening in the random-phase approximation on r²SCAN's bands, its inverse range is 1.49 Å⁻¹.", "The search can still miss a lower structure. In 91 settled defects of a random sample, twelve further random starting structures at each charge that they held lowered the least energy at some Fermi level by over 0.1 eV in 11, in r²SCAN's first supercell. The median of those falls was 0.4 eV (17% of the gap), and the largest 1.9 eV. Counting unstable charges too, 27 of 424 states fell by over 0.1 eV. This record's values include no such further random structures.", "At a charge of 0 and −1, the stage with random starts replaced the search's earlier state, for a gain of under 0.5 eV. That earlier state didn't go on to any larger supercell or hybrid, where it could be the lower. ", "To scale any error here, 0.1 eV is 1.4% of this crystal's gap in HSE06. The tests and other runs of ours that the methods' notes cite mostly used earlier builds of the programs."], "on r²SCAN": ["Aligned by the mean electrostatic potential, HSE06's valence-band top lies 0.82 eV below r²SCAN's, and its conduction-band bottom 0.48 eV above r²SCAN's, whose gap is 5.95 eV with the supercell's settings. Unless it is said below, a deep level stays put while those edges move, so its depth changes by that edge's shift.", "With r²SCAN, VASP also relaxed the states that are stable or nearly so in a larger supercell, of 252 atoms whose images lie 14.5 Å apart, and corrected them likewise. That changed their energies by −0.02 eV at +2, −0.09 eV at +1, 0.00 eV at 0, +0.01 eV at −1, +0.04 eV at −2, +0.09 eV at −3 and +0.12 eV at −4. The results include those changes, while the structures and the relaxation that follows a capture are the first cell's. Any other charge takes the change of the nearest one that was repeated. Counting from the valence-band top, the first cell alone gave (+2/0) at 5.09 eV; (0/−2) at 5.94 eV; (−2/−4) at 6.54 eV. Not all of that is settled.", "The level (+2/0) takes more than one electron at once (negative U), and there the charge +1 lies 0.36 eV higher. The level (0/−2) takes more than one electron at once (negative U), and there the charge −1 lies 0.44 eV higher.", "At a charge of +2, it has 6 O at 1.91 to 2.24 Å. At a charge of 0, it has 4 O at 1.83 to 2.02 Å, and one Si atom has moved 1.1 Å away from it. At a charge of −2, it has 3 O at 1.88 to 2.23 Å, and one Si atom has moved 1.2 Å away from it. At a charge of −4, it has 3 O at 1.88 to 2.19 Å, and one O atom has moved 1.4 Å away from it.", "At a charge of 0 the defect can capture a hole from the valence-band top, which frees 4.74 eV. The atoms then move, by 8.5 amu^½ Å in mass-weighted distance, and give 2.06 eV to phonons, so the emission peaks at 2.68 eV. Of that relaxation, 0.33 eV is the correction for the cell's size, mostly for the ions' polarisation beyond it. The motion and its forces are only those within the cell. Any error in HSE06's gap passes into these energies. So this capture's relaxation probably includes a step from one well to another, which one pair of parabolas doesn't describe, and no phonon energy, Huang–Rhys factor, barrier or width is given. This capture is at the level (+1/0), 4.74 eV above the valence-band top and 2.51 eV below the conduction-band bottom. That isn't among the levels above, since the state at a charge of +1 misses being stable by 0.36 eV where it comes nearest. In that state, with one unpaired electron and 71% of the atoms' spin on one Hf and one Zn, it has 4 O at 1.99 to 2.07 Å. The hole is taken from its band's edge, though by this method it first traps itself in this crystal, by 0.36 eV, which would lower the zero-phonon line by as much. In our tests of an earlier version of this method in GaN, emission peaks were 0.15 to 0.9 eV too low, or 4 to 26% of its gap.", "At a charge of 0 at least one starting structure didn't settle, or moved atoms too far out for this cell, and is left out. The search stops at a charge of −4, though the defect may have room for more electrons. So a level may be missing, and the formation energy too high where the Fermi level is high.", "At a charge of −4, but for the move of the conduction-band bottom to HSE06's, electrons are bound hardly more deeply than in the perfect crystal, if at all, and may lie on the host. So that charge isn't counted. Whether a charge more negative than −2 is stable isn't known, since that turns on an energy that this method can't give.", "These numbers aren't settled, and are only for information. With the Fermi level at the valence-band top, the formation energy came out at 24.87 eV at a charge of −3 and 31.30 eV at −4. Counted from the valence-band top, the runs put the level (−2/−4) at 6.58 eV.", "With the Fermi level less than 1.99 eV above the valence-band top its energy is below zero, so it would form until it had pushed the Fermi level back.", "HSE06 often makes so wide a gap too narrow, by a few tenths of an eV or, in the widest, by over 2 eV, so levels may lie further from one edge or both than is given, and one just inside the true gap may be missed. The edges' error also passes into the formation energies of charged states, and of those with a shallow or localised carrier.", "The chemical potentials rest on energies at 0 K in r²SCAN, by our DFT code, of the elements, the host and any competing phases, each relaxed within its symmetry and searched for lower magnetic states in small cells. Those phases were picked from lists of known and predicted crystals by earlier calculations and learned potentials' estimates, so one may have been missed. Unmeasured cells that seem to be only the host with a little of the guest weren't counted.", "Between the charges +2 and 0 this Zn's Bader charge changes by only 0.01 e, so the carriers that make that difference probably lie mostly on the host's atoms.", "Between the charges −2 and −4 this Zn's Bader charge changes by only 0.11 e, so the carriers that make that difference probably lie mostly on the host's atoms."], "on HSE06": ["Our DFT code then relaxed the perfect cell and eight of the defect's structures in HSE06, on the same lattice. The perfect cell's atoms moved by up to 0.01 Å, which gained 0.07 eV, and the defect's structures were given the same moves beforehand. The valence-band top and the gap of 7.24 eV are HSE06's by our DFT code for the crystal's own cell, whose atoms were relaxed likewise, but on a k-mesh and with its symmetry kept. That hardly changed the gap.", "The study in r²SCAN has these doubts. At a charge of −4, but for the move of the conduction-band bottom to HSE06's, electrons are bound hardly more deeply than in the perfect crystal, if at all, and may lie on the host. So that charge isn't counted. Whether a charge more negative than −2 is stable isn't known, since that turns on an energy that this method can't give. The hybrid started only from its structures and what those became in the other hybrid, so a level beside a charge of −4 isn't settled here either.", "At each structure's end our DFT code searched for a lower electronic state, with the net spin free. The atoms were held in that search, so it can miss a state that is lower only once they have moved. For the states that count it found none more than 0.03 eV lower.", "At a charge of −1 the defect was also relaxed from the structure and spin that it has in DD-RSH-CAM, which gave the state that counts, whose gain on relaxing is from there.", "With r²SCAN, VASP also relaxed the states that are stable or nearly so in a larger supercell, of 252 atoms whose images lie 14.5 Å apart, and corrected them likewise. That changed their energies by −0.02 eV at +2, −0.09 eV at +1, 0.00 eV at 0, +0.01 eV at −1, +0.04 eV at −2, +0.09 eV at −3 and +0.12 eV at −4. HSE06 wasn't run in that cell, and its energies at those charges are given the same changes. Any other charge takes the change of the nearest one that was repeated.", "As the Fermi level rises through the gap, the defect's charge seems to go from +2 to 0, then −2, then −4. (+2/0) lies 5.16 eV above the valence-band top and 2.09 eV below the conduction-band bottom. It takes more than one electron at once (negative U), and there the charge +1 lies 0.41 eV higher. (0/−2) lies 6.05 eV above the valence-band top and 1.19 eV below the conduction-band bottom. It takes more than one electron at once (negative U), and there the charge −1 lies 0.45 eV higher. (−2/−4) isn't settled, and came out 6.68 eV above the valence-band top and 0.57 eV below the conduction-band bottom. It takes more than one electron at once (negative U), and there the charge −3 lies 0.17 eV higher.", "Counting from the valence-band top, the study from r²SCAN's energies, in the same gap, has (+2/0) at 5.10 eV; (0/−2) at 5.96 eV; (−2/−4) at 6.58 eV. Not all of that study's levels are settled.", "At a charge of +2, it has 6 O at 1.90 to 2.24 Å. At a charge of 0, it has 4 O at 1.82 to 2.01 Å, and one Si atom has moved 1.2 Å away from it. At a charge of −2, it has 3 O at 1.88 to 2.26 Å, and one Si atom has moved 1.2 Å away from it. At a charge of −4, it has 3 O at 1.87 to 2.19 Å, and one O atom has moved 1.4 Å away from it.", "The defect's own relaxation in HSE06 gained 0.02 eV at +2, 0.03 eV at +1, 0.02 eV at 0, 0.05 eV at −1, 0.07 eV at −2, 0.03 eV at −3 and 0.03 eV at −4.", "The following capture's numbers are only for information, and aren't settled, since one of its two states isn't counted as stable. At a charge of 0 the defect can capture a hole from the valence-band top, which frees 4.75 eV. The atoms then move, by 8.6 amu^½ Å in mass-weighted distance, and give 2.15 eV to phonons, so the emission peaks at 2.60 eV. Of that relaxation, 0.33 eV is the correction for the cell's size, mostly for the ions' polarisation beyond it. The motion and its forces are only those within the cell. Any error in HSE06's gap passes into these energies. So this capture's relaxation probably includes a step from one well to another, which one pair of parabolas doesn't describe, and no phonon energy, Huang–Rhys factor, barrier or width is given. This capture is at the level (+1/0), 4.75 eV above the valence-band top and 2.50 eV below the conduction-band bottom. That isn't among the levels above, since the state at a charge of +1 misses being stable by 0.41 eV where it comes nearest. In that state, with one unpaired electron and 63% of the atoms' spin on one Hf and one Zn, it has 4 O at 1.99 to 2.03 Å.", "At a charge of 0 at least one starting structure didn't settle, or moved atoms too far out for this cell, and is left out. The search stops at a charge of −4, though the defect may have room for more electrons. So a level may be missing where the Fermi level is high.", "HSE06 often makes so wide a gap too narrow, by a few tenths of an eV or, in the widest, by over 2 eV, so levels may lie further from one edge or both than is given, and one just inside the true gap may be missed."], "on DD-RSH-CAM": ["Our DFT code then relaxed the perfect cell and eight of the defect's structures in DD-RSH-CAM, on the same lattice. The perfect cell's atoms moved by up to 0.01 Å, which gained 0.30 eV, and the defect's structures were given the same moves beforehand. The valence-band top and the gap of 8.89 eV are DD-RSH-CAM's by our DFT code for the crystal's own cell, whose atoms were relaxed likewise, but on a k-mesh and with its symmetry kept. That narrowed the gap by 0.03 eV. DD-RSH-CAM's share of exact exchange falls from 100% at short range to 27% at long range, which is the inverse of the crystal's electronic permittivity, and is half way between at 0.3 Å. Where a band edge is made of d levels whose shell isn't full, DD-RSH-CAM's gap can be far too wide: by 1 to 3 eV in the monoxides from MnO to NiO (Liu et al., 2020, J. Phys.: Condens. Matter 32, 015502). In our tests it is 0.7 eV too wide in TiO₂, whose shell is empty, and in LiCoO₂, whose cobalt has no moment, it is 6.5 eV where HSE06 gives 4.2.", "The study in r²SCAN has these doubts. At a charge of −4, but for the move of the conduction-band bottom to HSE06's, electrons are bound hardly more deeply than in the perfect crystal, if at all, and may lie on the host. So that charge isn't counted. Whether a charge more negative than −2 is stable isn't known, since that turns on an energy that this method can't give. The hybrid started only from its structures and what those became in the other hybrid, so a level beside a charge of −4 isn't settled here either.", "At each structure's end our DFT code searched for a lower electronic state, with the net spin free. The atoms were held in that search, so it can miss a state that is lower only once they have moved. For the states that count it found none more than 0.03 eV lower.", "At a charge of −1 the defect was also relaxed from the structure and spin that it has in HSE06, which gave no clearly lower state that it holds tightly.", "With r²SCAN, VASP also relaxed the states that are stable or nearly so in a larger supercell, of 252 atoms whose images lie 14.5 Å apart, and corrected them likewise. That changed their energies by −0.02 eV at +2, −0.09 eV at +1, 0.00 eV at 0, +0.01 eV at −1, +0.04 eV at −2, +0.09 eV at −3 and +0.12 eV at −4. DD-RSH-CAM wasn't run in that cell, and its energies at those charges are given the same changes. Any other charge takes the change of the nearest one that was repeated.", "As the Fermi level rises through the gap, the defect's charge seems to go from +2 to 0, then −2, then −4. (+2/0) lies 6.36 eV above the valence-band top and 2.53 eV below the conduction-band bottom. It takes more than one electron at once (negative U), and there the charge +1 lies 0.34 eV higher. (0/−2) lies 7.34 eV above the valence-band top and 1.55 eV below the conduction-band bottom. It takes more than one electron at once (negative U), and there the charge −1 lies 0.30 eV higher. (−2/−4) isn't settled, and came out 7.87 eV above the valence-band top and 1.03 eV below the conduction-band bottom. It takes more than one electron at once (negative U), and there the charge −3 lies 0.30 eV higher.", "Counting from the valence-band top, the study from r²SCAN's energies, in HSE06's gap of 7.2 eV, has (+2/0) at 5.10 eV; (0/−2) at 5.96 eV; (−2/−4) at 6.58 eV. That puts (+2/0) 2.14 eV, (0/−2) 1.28 eV and (−2/−4) 0.67 eV below HSE06's conduction-band bottom. Not all of that study's levels are settled.", "At a charge of +2, it has 6 O at 1.89 to 2.23 Å. At a charge of 0, it has 4 O at 1.82 to 2.00 Å, and one Si atom has moved 1.2 Å away from it. At a charge of −2, it has 3 O at 1.88 to 2.22 Å, and one Si atom has moved 1.2 Å away from it. At a charge of −4, it has 3 O at 1.87 to 2.16 Å, and one O atom has moved 1.4 Å away from it.", "The defect's own relaxation in DD-RSH-CAM gained 0.02 eV at +2, 0.10 eV at +1, 0.03 eV at 0, 0.24 eV at −1, 0.15 eV at −2, 0.08 eV at −3 and 0.08 eV at −4.", "The following capture's numbers are only for information, and aren't settled, since one of its two states isn't counted as stable. At a charge of 0 the defect can capture a hole from the valence-band top, which frees 6.02 eV. The atoms then move, by 8.8 amu^½ Å in mass-weighted distance, and give 2.37 eV to phonons, so the emission peaks at 3.65 eV. Of that relaxation, 0.35 eV is the correction for the cell's size, mostly for the ions' polarisation beyond it. The motion and its forces are only those within the cell. Any error in DD-RSH-CAM's gap passes into these energies. So this capture's relaxation probably includes a step from one well to another, which one pair of parabolas doesn't describe, and no phonon energy, Huang–Rhys factor, barrier or width is given. This capture is at the level (+1/0), 6.02 eV above the valence-band top and 2.87 eV below the conduction-band bottom. That isn't among the levels above, since the state at a charge of +1 misses being stable by 0.34 eV where it comes nearest. In that state, with one unpaired electron and 54% of the atoms' spin on one Hf, it has 4 O at 1.97 Å.", "At a charge of 0 at least one starting structure didn't settle, or moved atoms too far out for this cell, and is left out. The search stops at a charge of −4, though the defect may have room for more electrons. So a level may be missing where the Fermi level is high."]}, "run_times": ["HSE06 single point, with a search for lower states, in our DFT code, 2 runs (96 to 97 atoms): 1,379 to 1,810 s each on 8 vCPUs (Intel Xeon).", "HSE06 relaxation, with a search for lower states, in our DFT code, 10 runs (96 to 97 atoms): 587 to 4,065 s each on 8 vCPUs (Intel Xeon).", "HSE06 band edges of the host in our DFT code (12 atoms): 18 s on 16 vCPUs (AMD EPYC).", "HSE06 relaxation of the host's own cell in our DFT code (12 atoms): 39 s on 8 vCPUs (AMD EPYC).", "HSE06 band edges of the host in our DFT code (12 atoms): 88 s on 8 vCPUs (Intel Xeon).", "DD-RSH-CAM single point, with a search for lower states, in our DFT code, 2 runs (96 to 97 atoms): 1,039 to 2,568 s each on 8 vCPUs (AMD EPYC, Intel Xeon).", "DD-RSH-CAM relaxation, with a search for lower states, in our DFT code, 10 runs (96 to 97 atoms): 1,277 to 9,012 s each on 8 vCPUs (AMD EPYC, Intel Xeon).", "DD-RSH-CAM band edges of the host in our DFT code (12 atoms): 33 s on 16 vCPUs (AMD EPYC).", "DD-RSH-CAM relaxation of the host's own cell in our DFT code (12 atoms): 637 s on 8 vCPUs (Intel Xeon).", "DD-RSH-CAM band edges of the host in our DFT code (12 atoms): 148 s on 8 vCPUs (Intel Xeon).", "HSE06 single point of a reference in our DFT code (2 atoms): 28 s on 8 vCPUs (AMD EPYC).", "r²SCAN single point, with a search for lower states, in our DFT code, 5 runs (96 to 97 atoms): 97 to 416 s each on 8 vCPUs (Intel Xeon).", "r²SCAN single point of a reference in our DFT code (2 atoms): 6 s on 8 vCPUs (AMD EPYC).", "G₀W₀ of the host in our DFT code (12 atoms): 10 s on 16 vCPUs (AMD EPYC).", "G₀W₀ of a doped supercell in our DFT code, 4 runs (97 atoms): 77 to 262 s each on 16 vCPUs (Intel Xeon)."]}